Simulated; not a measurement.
{"reaction": "[WOCl(OH)₂(H₂O)₂] + H⁺ + e⁻ ⇌ [WCl(OH)₃(H₂O)₂]", "what": "Reduction of W(V) with 1 × chloride, at a net charge of 0, to W(IV), with a proton for each electron", "ligand": {"name": "chloride", "as_a_neutral_molecule": "HCl", "SMILES_without_its_movable_protons,_and_with_its_donors_numbered": "[Cl-:1]"}, "about": "An equilibrium in water at 25 °C and infinite dilution, of the sort that decides what wet etches, cleans and polishes dissolve and keep in solution. A complex here has one central atom, and is given in its lowest form found, with whatever number of bound waters that has. Ions and ligands are crossed to fill series, so many of these species would really precipitate, polymerise or react further, or form too slowly to be seen, and none of that is considered.", "series": ["Reduction of M(V) with 1 × chloride, at a net charge of 0, to M(IV), with a proton for each electron", "Reduction of W(V) with 1 × L, at a net charge of 0, to W(IV), with a proton for each electron", "Reduction of W(V) with n × chloride, at a net charge of 0, to W(IV), with a proton for each electron", "Reduction of W(V) with 1 × chloride, at a net charge of q, to W(IV), with a proton for each electron"], "method": {"solvent": "There are two models of the water, both inside a continuum. The fuller one gives each solute 12 explicit outer waters, beyond any that are bound to its centre. The other has no outer waters. The continuum has no hydrogen bonds, and hydrates small or highly charged ions too weakly, so without outer waters a reaction that neutralises charge is often too favourable by many powers of ten.", "structures": "The learned potential OrbMol-v2, with a cheap continuum and corrections from DFT, searched the number of bound waters, the donors, the protons' places, the shape and the conformation. The lowest forms were then relaxed in B3LYP-D4 by PySCF, in C-PCM water with SMD's radii, with def2-SVP on H to F, def2-TZVP on heavier atoms (less the main groups' f functions), and diffuse functions on N, chalcogens and halogens. They were ranked by their free energy in ωB97M-V, the main method, less 8 kJ/mol for each bound water, which is our estimate of its gain from outer waters. The lowest was given outer waters, as were any close second and any likely form with one or two more bound waters, which may last only among outer ones. The lowest of those was then taken, by that method and the potential's vibrations, or by DFT's own where those were in doubt. It's used in every method. The model with no outer waters uses the form from which that cluster was begun, which needn't be its own lowest. Except under its clusters, a species is described below as it is with no outer waters.", "outer_waters": "The learned potential searched about 250 arrangements of the outer waters on that form, and B3LYP-D4 relaxed the whole of the likeliest cluster in which the solute keeps its protons and ligands. Its vibrations are from one-sided differences of DFT's forces, less the potential's estimate of their anharmonic error. A solute X has the chemical potential of X(H₂O)₁₂, less that of (H₂O)₁₂ at a twelfth of the liquid's concentration. One minimum so stands for the liquid's many arrangements. Bound waters may come off as it relaxes, which leaves more than 12 outer ones, and those further ones are subtracted at water's own chemical potential. The solute's conformation isn't searched again among the waters, so it may keep an inner hydrogen bond that they would really open. A free ligand, or an ion with only water's ligands, usually has the mean of two or three independent searches. Any CCSD(T) value with outer waters is ωB97M-V's, plus what CCSD(T) changes in the reaction without them, in which each proton is for this counted as H₃O⁺ less H₂O. There is none if a species has another form among the waters.", "free_energies": "All methods share the terms for nuclear motion: a rigid rotor with B3LYP-D4's unscaled harmonic vibrations, from differences of its forces, with Grimme's free-rotor entropy for modes under about 100 cm⁻¹. Small imaginary wavenumbers, which waters' nearly free turns often give, count as real. The terms include the spin's multiplicity and the symmetry number, which for a complex and its clusters is that of its donors on the nearest ideal polyhedron, halved if it's chiral and its ligand isn't. A linear complex has the whole molecule's, if that is larger. Other forms, conformers and orbital degeneracy aren't counted. Solutes are at 1 mol/L, and water is the pure liquid.", "stand_ins": "So it searched again, with a closed-shell element standing in for the centre, for the outer waters of [WOCl(OH)₂(H₂O)₂], and for the outer waters of [WCl(OH)₃(H₂O)₂]. DFT relaxed both results with the real element, and the second was taken if it was clearly lower or a new form.", "energies": "Final energies are single points by PySCF, in the def2-TZVPD basis with density fitting, in SMD's continuum of water at 25 °C, with SMD18's radii for Br and I and at least 2 Å for each metal. Elements past Kr have def2's scalar-relativistic core potentials, and there is no other relativity, no spin–orbit coupling and no counterpoise correction. The second continuum is C-PCM, with 1.2 times the van der Waals radii (1.32 Å for H, and at least 2.4 Å for metals) and no surface tensions. The values in a vacuum are on the same structures. There most ions with two or more negative charges don't bind their last electrons, which only the basis holds in. Open shells are unrestricted. Several fillings of the centre's open shell were tried where its levels lie close.", "water": "With outer waters, a water molecule's chemical potential is the step from (H₂O)₁₂ to (H₂O)₁₃, by the means of about 16 searches of each. Without them, it's that of one molecule in the continuum, at 55.34 mol/L.", "electrons": "The electron is at the standard hydrogen electrode, with H₂ gas at 1 bar calculated in the same method.", "properties": "Charges, spins and Wiberg's bond orders are of ωB97M-V's orbitals in SMD, in intrinsic atomic orbitals that are built on the free atoms' Hartree–Fock orbitals. The frontier levels are that calculation's too, where the lowest empty one is often a diffuse state, and the dipole is about the centre of mass.", "tests": "Of 464 species that were searched again with twice the starts, 13 came out over 14 kJ/mol lower with outer waters, which is 2.5 powers of ten in a constant, and 13 as much higher. The largest fall was 25 kJ/mol. Of 925 searches of outer waters on ions that had several, 1 ended over 25 kJ/mol above their middle one, or the lower of two. Such a stray is left out, but wouldn't be noticed in a complex with a ligand, which nearly always has only one. In 189 reactions with no outer waters, ωB97M-V/def2-QZVPPD was 2.9 kJ/mol from the main method on average (4.2% of their free energies' mean size). In 189 reactions with no outer waters, ωB97M-V by Psi4 was 0.9 kJ/mol from the main method on average (1.3% of their free energies' mean size).", "runs": "The runs below include those on rival forms, whose warnings needn't apply to the forms that are used."}, "results": [{"model": "with 12 outer waters", "equation": "[WOCl(OH)₂(H₂O)₂] + H⁺ + e⁻ ⇌ [WCl(OH)₃(H₂O)₂]", "known_error": "Against 76 potentials that were measured, or follow from measured constants, ωB97M-V's values with 12 outer waters were 0.20 V off on average (34% of their mean size), with a mean error of +0.12. The other methods' average misses were: PBE0-D3(BJ) 0.19, r²SCAN-D4 0.31, CCSD(T) 0.08 (on 12). Between like-charged cases that differ only in the ion or the ligand, the 104 changes were off by 35% of their measured mean size, and 96% of the 83 of 0.2 V or more had the right sign. Within one oxidation state, the 46 changes were off by 14% of their measured mean size, and 100% of the 35 of 0.2 V or more had the right sign. The check of ωB97M-V, whose marks were 0.3 V, 50% and 85%, was passed. For the 4 with this case's charges, the mean error was +0.08. For the 6 with this ligand, the mean error was +0.02, with a standard deviation of 0.19. Too few have this ion to give an error for those.", "scatter": "Independent searches of one solute's outer waters scatter by about 6 kJ/mol, which here is a standard deviation of about 0.08 in the value.", "standard potential against the hydrogen electrode, in V": {"ωB97M-V": -0.55, "PBE0-D3(BJ)": -0.6, "r²SCAN-D4": -0.81}, "agreement": "The 3 methods agree in sign, and span 0.26, or 47% of ωB97M-V's value. They share the structures and the model of the water, whose errors aren't in that spread."}, {"model": "with no outer waters", "equation": "[WOCl(OH)₂(H₂O)₂] + H⁺ + e⁻ ⇌ [WCl(OH)₃(H₂O)₂]", "known_error": "Against 76 potentials that were measured, or follow from measured constants, ωB97M-V's values with no outer waters were 0.47 V off on average (83% of their mean size), with a mean error of +0.43. The other methods' average misses were: PBE0-D3(BJ) 0.36, r²SCAN-D4 0.27, LC-ωPBE-D3(BJ) 0.44, CCSD(T) 0.29 (on 12). Between like-charged cases that differ only in the ion or the ligand, the 104 changes were off by 29% of their measured mean size, and 99% of the 83 of 0.2 V or more had the right sign. Within one oxidation state, the 46 changes were off by 18% of their measured mean size, and 100% of the 35 of 0.2 V or more had the right sign. The check of ωB97M-V, whose marks were 0.3 V, 50% and 85%, was missed. For the 4 with this case's charges, the mean error was +0.25. For the 6 with this ligand, the mean error was +0.51, with a standard deviation of 0.38. Too few have this ion to give an error for those.", "standard potential against the hydrogen electrode, in V": {"ωB97M-V": -0.57, "PBE0-D3(BJ)": -0.64, "r²SCAN-D4": -0.86, "LC-ωPBE-D3(BJ)": -0.51}, "agreement": "The 4 methods agree in sign, and span 0.35, or 61% of ωB97M-V's value. They share the structures and the model of the water, whose errors aren't in that spread.", "in_another_continuum": {"ωB97M-V in C-PCM": -0.56}}], "change_per_unit_of_pH_V": -0.059, "free_energy's_parts_kJ_per_mol, with H₂ as the reductant": {"ωB97M-V energy in a vacuum": 26.6, "ωB97M-V SMD solvation": 3.4, "B3LYP-D4 nuclear motion, with spin and symmetry": 25.0, "total with no outer waters": 55.0, "ωB97M-V change to the model with outer waters": -1.6, "total with 12 outer waters": 53.4}, "species": [{"species": "[WOCl(OH)₂(H₂O)₂]", "spin": "doublet", "spins_tried": ["doublet"], "ωB97M-V_⟨S²⟩": 0.755, "coordination_number": 6, "shape": "distorted octahedral", "opposite_each_other": ["Cl and OH", "H₂O and O", "H₂O and OH"], "bonds_to_the_centre": [{"donor": "Cl", "B3LYP-D4_lengths_Å": [2.437], "ωB97M-V_bond_orders": [0.58]}, {"donor": "O", "B3LYP-D4_lengths_Å": [1.719], "ωB97M-V_bond_orders": [1.8]}, {"donor": "OH", "B3LYP-D4_lengths_Å": [1.945, 1.954], "ωB97M-V_bond_orders": [0.79, 0.74]}, {"donor": "H₂O", "B3LYP-D4_lengths_Å": [2.19, 2.371], "ωB97M-V_bond_orders": [0.32, 0.2]}], "ωB97M-V_charges_e": {"W": 1.8, "Cl": -0.56, "H₂O, on average": 0.17, "OH, on average": -0.45, "O": -0.67}, "ωB97M-V_spin_on_the_centre": 0.96, "most_positive_proton": {"on": "O", "ωB97M-V_charge_e": 0.448, "B3LYP-D4_bond_length_Å": 0.974}, "ωB97M-V_levels_eV": {"highest filled": -8.158, "lowest empty": 0.315}, "ωB97M-V_dipole_D": 11.79, "ωB97M-V_SMD_solvation_energy_kJ_per_mol": -150.1, "B3LYP-D4_zero_point_energy_kJ_per_mol": 209.3, "symmetry_number": 0.5, "searched": {"relaxations by the learned potential": 132, "constitutions ranked by DFT": 8, "forms that DFT began to relax": 7}, "other_forms": [{"form": "[WOCl(OH)₂(H₂O)]", "spin": "doublet", "shape": "square pyramidal", "donors": {"Cl": 1, "OH": 2, "O": 1, "H₂O": 1}, "free_energy_above_it_with_no_outer_waters_kJ_per_mol": {"ωB97M-V": 8.3, "PBE0-D3(BJ)": 2.3, "r²SCAN-D4": 7.4, "LC-ωPBE-D3(BJ)": 5.9}}], "B3LYP-D4_harmonic_wavenumbers_cm⁻¹": "97 123 133 147 156 173 179 188 213 249 256 271 293 303 343 361 386 430 571 575 614 687 764 793 955 1564 1590 3718 3742 3753 3759 3789 3821", "B3LYP-D4_atoms_Å": "W 0.000 0.000 0.000; Cl -2.197 -1.037 -0.189; O -0.263 -0.215 -2.346; O 0.942 -1.940 -0.384; O -0.777 1.770 -0.221; O 0.196 -0.139 1.702; O 1.697 0.722 -0.646; H 0.577 -0.244 -2.835; H -0.808 -0.935 -2.704; H 1.793 -1.932 -0.858; H 0.430 -2.688 -0.738; H -1.745 1.827 -0.174; H 1.727 1.682 -0.790", "its_clusters_with_outer_waters": [{"hydrogen_bonds_given_to_the_outer_waters": 5, "hydrogen_bonds_taken_from_them": 3, "ωB97M-V_charge_on_them_e": 0.19, "B3LYP-D4_bonds_to_the_centre_Å": {"Cl": [2.468], "O": [1.72], "OH": [1.956, 1.957], "H₂O": [2.12, 2.401]}, "ωB97M-V_chemical_potential_less_that_with_no_outer_waters_kJ_per_mol": -9.2}], "the_first_cluster's_B3LYP-D4_atoms_Å": "W 0.000 0.000 0.000; Cl -2.098 -1.296 -0.100; O -0.529 0.001 -2.342; O 1.066 -1.696 -0.695; O -0.995 1.684 -0.032; O 0.315 -0.254 1.672; O 1.564 0.987 -0.637; H 0.255 0.222 -2.890; H -0.866 -0.842 -2.687; H 2.020 -1.611 -1.018; H 0.599 -2.414 -1.211; H -1.981 1.643 0.043; H 1.635 1.959 -0.473; O 2.041 0.865 -3.219; H 2.558 0.094 -3.493; H 1.980 0.829 -2.220; O -0.376 -3.541 -1.939; H -1.261 -3.263 -1.645; H -0.399 -3.461 -2.906; O 0.437 2.834 -4.310; H -0.125 2.455 -5.002; H 1.027 2.099 -4.032; O 3.898 2.818 -2.445; H 4.417 3.321 -3.091; H 3.287 2.250 -2.964; O -3.741 3.125 -2.380; H -2.760 3.274 -2.371; H -3.911 2.600 -3.176; O 2.276 3.605 -0.326; H 2.883 3.515 -1.092; H 1.644 4.332 -0.545; O -1.048 3.476 -2.083; H -0.919 2.783 -1.386; H -0.521 3.190 -2.869; O 0.364 5.482 -0.917; H 0.625 6.133 -1.585; H -0.204 4.827 -1.399; O 4.889 0.742 -0.869; H 5.849 0.657 -0.964; H 4.640 1.508 -1.436; O 2.881 2.662 2.199; H 3.507 3.273 2.613; H 2.701 3.052 1.313; O -3.758 1.665 -0.045; H -3.848 2.134 -0.911; H -3.906 0.728 -0.247; O 3.567 -1.577 -1.460; H 3.672 -1.736 -2.410; H 4.038 -0.721 -1.282"}, {"species": "[WCl(OH)₃(H₂O)₂]", "spin": "triplet", "spins_tried": ["triplet", "singlet"], "ωB97M-V_⟨S²⟩": 2.008, "coordination_number": 6, "shape": "distorted octahedral", "opposite_each_other": ["Cl and H₂O", "H₂O and OH", "OH and OH"], "bonds_to_the_centre": [{"donor": "Cl", "B3LYP-D4_lengths_Å": [2.417], "ωB97M-V_bond_orders": [0.63]}, {"donor": "OH", "B3LYP-D4_lengths_Å": [1.936, 1.975, 1.976], "ωB97M-V_bond_orders": [0.85, 0.74, 0.73]}, {"donor": "H₂O", "B3LYP-D4_lengths_Å": [2.202, 2.297], "ωB97M-V_bond_orders": [0.31, 0.25]}], "ωB97M-V_charges_e": {"W": 1.65, "Cl": -0.56, "OH, on average": -0.48, "H₂O, on average": 0.18}, "ωB97M-V_spin_on_the_centre": 1.87, "most_positive_proton": {"on": "O", "ωB97M-V_charge_e": 0.444, "B3LYP-D4_bond_length_Å": 0.974}, "ωB97M-V_levels_eV": {"highest filled": -7.602, "lowest empty": 0.578}, "ωB97M-V_dipole_D": 10.7, "ωB97M-V_SMD_solvation_energy_kJ_per_mol": -146.6, "B3LYP-D4_zero_point_energy_kJ_per_mol": 234.8, "symmetry_number": 1, "searched": {"relaxations by the learned potential": 264, "constitutions ranked by DFT": 16, "forms that DFT began to relax": 13}, "other_forms": [{"form": "[WCl(OH)₃(H₂O)]", "spin": "triplet", "shape": "trigonal bipyramidal", "donors": {"Cl": 1, "OH": 3, "H₂O": 1}, "free_energy_above_it_with_no_outer_waters_kJ_per_mol": {"ωB97M-V": 12.8, "PBE0-D3(BJ)": 6.8, "r²SCAN-D4": 11.4, "LC-ωPBE-D3(BJ)": 11.8}}, {"form": "[WOCl(OH)(H₂O)₃]", "spin": "singlet", "shape": "octahedral", "donors": {"Cl": 1, "H₂O": 3, "O": 1, "OH": 1}, "free_energy_above_it_with_no_outer_waters_kJ_per_mol": {"ωB97M-V": 43.1, "PBE0-D3(BJ)": 57.2, "r²SCAN-D4": 66.3, "LC-ωPBE-D3(BJ)": 64.8}}], "B3LYP-D4_harmonic_wavenumbers_cm⁻¹": "22i 105 116 118 141 147 156 172 183 203 229 289 296 326 361 370 410 424 472 530 576 605 635 668 722 733 788 1551 1582 3716 3738 3740 3758 3761 3787 3817", "B3LYP-D4_atoms_Å": "W 0.000 0.000 0.000; Cl -2.030 -0.678 -1.124; O -0.939 1.239 1.220; O 0.499 1.178 -1.453; O -0.474 -1.359 1.790; O 1.849 0.639 1.010; O 0.973 -1.654 -0.468; H 2.508 -0.060 1.170; H -0.609 -0.882 2.626; H 1.725 1.094 1.862; H 0.467 -2.378 -0.871; H 0.196 -2.040 1.968; H -0.108 1.218 -2.211; H -1.909 1.220 1.221", "its_clusters_with_outer_waters": [{"hydrogen_bonds_given_to_the_outer_waters": 5, "hydrogen_bonds_taken_from_them": 4, "ωB97M-V_charge_on_them_e": 0.13, "B3LYP-D4_bonds_to_the_centre_Å": {"Cl": [2.432], "OH": [1.959, 1.979, 1.994], "H₂O": [2.167, 2.233]}, "ωB97M-V_chemical_potential_less_that_with_no_outer_waters_kJ_per_mol": -10.8}], "the_first_cluster's_B3LYP-D4_atoms_Å": "W 0.000 0.000 0.000; Cl -2.094 -0.381 -1.178; O -0.783 1.412 1.144; O 0.655 1.134 -1.457; O -0.603 -1.214 1.775; O 1.928 0.253 0.956; O 0.707 -1.763 -0.609; H 2.431 -0.602 1.045; H -0.468 -0.687 2.616; H 1.975 0.722 1.836; H 0.075 -2.387 -0.997; H -0.084 -2.059 1.935; H 0.048 1.301 -2.197; H -1.755 1.358 1.297; O -3.468 1.157 1.990; H -3.526 0.175 1.994; H -3.204 1.385 2.906; O 2.251 3.888 1.723; H 2.298 3.605 0.774; H 1.352 4.237 1.832; O -3.352 -1.648 2.008; H -3.492 -1.996 2.902; H -2.375 -1.597 1.908; O 0.792 -2.308 5.057; H 1.639 -2.175 5.508; H 0.488 -1.403 4.805; O 2.391 3.149 -0.904; H 1.779 2.400 -1.125; H 3.274 2.830 -1.141; O 2.090 1.655 3.213; H 2.208 2.515 2.720; H 2.913 1.512 3.705; O -0.562 3.380 3.000; H -0.523 2.672 2.303; H 0.223 3.219 3.545; O -2.252 1.807 4.444; H -2.596 2.166 5.275; H -1.719 2.531 4.026; O 0.851 -3.326 2.483; H 0.933 -3.043 3.425; H 1.701 -3.080 2.058; O 2.856 -2.260 0.890; H 3.712 -2.519 0.479; H 2.166 -2.286 0.179; O -0.099 0.094 4.056; H -0.869 0.643 4.330; H 0.616 0.727 3.825; O 5.272 -2.973 -0.261; H 5.954 -2.291 -0.148; H 5.660 -3.771 0.131"}], "run_times": ["a search by a learned potential (OrbMol-v2, with a cheap continuum), with single points and forces by B3LYP-D4 in C-PCM water in PySCF, 3 runs (13 to 17 atoms): 185 to 213 s each on 8 vCPUs (AMD EPYC).", "relaxation of the likeliest forms by B3LYP-D4 in C-PCM water, in PySCF, 3 runs (13 to 14 atoms): 300 to 391 s each on 8 vCPUs (AMD EPYC).", "a search by a learned potential (OrbMol-v2, with a cheap continuum), with single points by B3LYP-D4 in C-PCM water in PySCF (3 atoms): 18 s on 8 vCPUs (AMD EPYC).", "relaxation of the likeliest forms by B3LYP-D4 in C-PCM water, in PySCF (3 atoms): 17 s on 4 vCPUs (AMD EPYC).", "vibrations by B3LYP-D4 in C-PCM water, in PySCF, 2 runs (2 to 3 atoms): 5 to 7 s each on 4 vCPUs (AMD EPYC).", "def2-TZVPD single points in PySCF, in four functionals in SMD water, and in ωB97M-V also in C-PCM and a vacuum, 12 runs (2 to 14 atoms): 5 to 456 s each on 4 vCPUs (AMD EPYC, Intel Xeon).", "vibrations by B3LYP-D4 in C-PCM water, in PySCF, 5 runs (10 to 14 atoms): 108 to 310 s each on 16 vCPUs (AMD EPYC).", "a search of outer waters by a learned potential (OrbMol-v2, with a cheap continuum), 2 runs (49 to 50 atoms): 529 to 1,134 s each on 32 vCPUs (AMD EPYC, Intel Xeon).", "relaxation with outer waters by B3LYP-D4 in C-PCM water, in PySCF, 4 runs (49 to 50 atoms): 822 to 1,279 s each on 16 vCPUs (AMD EPYC, Intel Xeon).", "a search of outer waters by a learned potential (OrbMol-v2, with a cheap continuum), with a closed-shell stand-in for the centre, 2 runs (49 to 50 atoms): 792 to 1,448 s each on 32 vCPUs (AMD EPYC, Intel Xeon).", "vibrations with outer waters by B3LYP-D4 in C-PCM water, in PySCF, 6 runs (49 to 50 atoms): 1,403 to 1,988 s each on 32 vCPUs (AMD EPYC, Intel Xeon).", "def2-TZVPD single points in PySCF, in three functionals in SMD water, 2 runs (49 to 50 atoms): 1,100 to 1,445 s each on 16 vCPUs (AMD EPYC).", "relaxation by B3LYP-D4 in C-PCM water, in PySCF (2 atoms): 17 s on 4 vCPUs (AMD EPYC)."]}